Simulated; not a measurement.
{"material": "amorphous Si₄₈Ba₂₉Nb₂₃ oxide", "family": "optical oxide films and glasses", "design": {"base": "Si", "second": "Nb", "second_percent": 23, "third": "Ba", "third_percent": 29, "fourth": null, "fourth_percent": 0}, "nominal_atomic_percent": {"Ba": 10.27, "Nb": 8.14, "O": 64.6, "Si": 16.99}, "method": "One cell of this glass, which learned potentials quenched from the melt and DFT then relaxed. One cell's values scatter about the glass's. Springs kept the hot anions from pairing. So fast a quench leaves more disorder than a real glass has, and the composition may really crystallise or unmix. VASP then calculated the cells in r²SCAN+rVV10 at one k-point, without spin. A cell counts as relaxed if no force is over 0.15 eV/Å. A learned potential proposes how the ions follow a strain or a field, and directions in which it slides are pinned. That can leave one cell's modulus a fifth too high. The moduli are Voigt's averages, an upper bound. Neighbours are counted within 1.32 times the cation's usual distance to its three nearest anions, and their means are over the cations. The mean bond length averages each kind of bond's median. The formation energy is from the elements' crystals and molecules, whose runs had their own cutoff and k-meshes, with no correction. The electrons' responses are plain r²SCAN's. The spectrum is of independent electrons on a finer mesh, with the empty bands raised by HSE06's shift. Tauc's line is fitted where α is 30,000 to 200,000 per cm, and no gap is given where it ends well below the cells' lowest transitions. The index is at 633 nm, from ε∞ in a finite field, with that spectrum's dispersion.", "check_against_measurements": {"summary": "Against measurements on dense films and bulk glasses of oxides and oxynitrides, this method's mean error, and its root-mean-square error in a change, were: density 1% low and 5% (45 cases); Young's modulus 18% low and 21% (29 cases); index 1% high and 3% (34 cases); dielectric constant κ 3% low and 37% (76 cases); Tauc gap 13% low and 23% (31 cases, and 1 with no value). Over amorphous materials of all sorts, they were 1% high and 2% for 50 bond lengths, and 1% high and 13% for 53 coordination numbers. No formation energy or thermal conductivity was compared.", "properties": {"density": {"bar": "met", "least_change_taken_as_resolved": "12%"}, "Young's modulus": {"bar": "missed, with an error in a change of 21% (23% among films), against a bar of 11% and 64% for predicting no change", "least_change_taken_as_resolved": "26%"}, "refractive index": {"bar": "missed, with an error in a change of 4.1% among films, against a bar of 3.5% and 19% for predicting no change", "least_change_taken_as_resolved": "7%"}, "dielectric constant κ": {"bar": "missed, with an error in a change of 37% (45% among films), against a bar of 15% and 90% for predicting no change", "least_change_taken_as_resolved": "57%"}, "Tauc gap": {"bar": "missed, with an error in a change of 23%, against a bar of 9% and 39% for predicting no change", "least_change_taken_as_resolved": "26%"}, "mean bond length": {"bar": "missed, with an error in a change of 2.7% among films, against a bar of 2% and 22% for predicting no change", "least_change_taken_as_resolved": "4%"}, "mean coordination number": {"bar": "missed, with an error in a change of 13% (15% among films), against a bar of 10% and 69% for predicting no change", "least_change_taken_as_resolved": "17%"}}}, "atoms_in_the_cell": {"Ba": 10, "Nb": 8, "O": 64, "Si": 17}, "density_g_per_cm3": 3.996, "youngs_modulus_gpa": 48.431, "mean_coordination": 5.371, "mean_bond_length_angstrom": 2.211, "formation_energy_ev_per_atom": -3.07, "static_dielectric_constant": 10.707, "refractive_index": 1.738, "tauc_gap_ev": 4.758, "bulk_modulus_gpa": 41.822, "shear_modulus_gpa": 18.527, "electronic_dielectric_constant": 2.948, "hse06_gap_between_levels_at_gamma_ev": 4.764, "failures": [], "structure_from_the_learned_potential": {"cubic_cell_side_angstrom": 11.511, "positions_angstrom": {"Ba": [[5.269, 10.69, 8.482], [5.506, 4.935, 1.371], [1.974, 2.059, 3.628], [3.948, 6.951, 4.442], [9.983, 3.644, 10.42], [3.334, 3.306, 7.086], [9.338, 10.66, 6.547], [5.113, 0.608, 1.476], [10.614, 7.121, 8.017], [8.969, 10.802, 10.579]], "Nb": [[7.194, 5.493, 5.31], [9.433, 3.556, 6.268], [8.996, 1.639, 2.426], [6.542, 1.7, 5.233], [3.153, 2.652, 11.059], [0.822, 8.623, 5.493], [8.061, 6.924, 10.831], [6.17, 4.505, 9.463]], "O": [[5.05, 3.377, 10.459], [1.267, 2.282, 0.126], [2.117, 4.474, 5.158], [8.512, 1.858, 6.876], [7.209, 8.947, 7.729], [2.407, 3.875, 9.639], [6.373, 10.264, 10.896], [3.401, 10.773, 6.113], [1.387, 8.101, 7.076], [10.843, 10.084, 8.563], [7.515, 3.109, 9.018], [5.948, 1.808, 7.226], [3.437, 11.454, 3.456], [10.877, 2.814, 5.679], [3.899, 8.213, 10.871], [5.036, 2.384, 4.636], [8.196, 2.002, 4.143], [10.225, 1.349, 0.475], [0.336, 6.975, 1.742], [2.75, 6.445, 9.255], [7.737, 5.037, 10.901], [7.773, 9.526, 4.187], [7.646, 1.512, 1.28], [3.641, 1.019, 10.579], [0.245, 5.516, 9.709], [5.079, 5.944, 10.439], [2.064, 5.539, 0.124], [2.552, 9.052, 4.344], [7.604, 0.426, 8.836], [6.366, 0.253, 3.667], [6.328, 6.818, 6.394], [1.112, 6.851, 4.607], [0.914, 11.299, 0.927], [6.664, 7.707, 0.311], [9.772, 8.57, 2.662], [7.64, 9.728, 1.569], [6.689, 11.22, 5.983], [5.361, 4.693, 7.907], [11.171, 4.764, 3.79], [0.121, 0.554, 10.023], [9.435, 6.89, 0.699], [5.091, 9.557, 4.537], [11.409, 4.472, 1.223], [2.004, 1.467, 6.138], [10.997, 2.286, 2.82], [1.948, 5.178, 2.725], [7.22, 6.463, 8.895], [11.134, 9.069, 0.505], [1.811, 11.208, 8.133], [9.869, 4.332, 7.832], [9.031, 5.451, 5.399], [2.292, 9.075, 1.18], [0.758, 10.631, 5.742], [7.115, 3.718, 5.783], [6.364, 5.712, 3.725], [1.408, 9.814, 10.288], [9.364, 11.218, 2.854], [9.041, 8.101, 9.903], [4.951, 7.776, 8.49], [3.754, 2.877, 1.283], [4.952, 9.386, 1.423], [9.084, 3.708, 2.164], [3.961, 7.025, 1.853], [10.53, 8.492, 5.706]], "Si": [[1.103, 9.781, 0.365], [1.153, 5.302, 4.205], [4.163, 7.071, 9.75], [6.497, 7.554, 7.879], [10.532, 7.846, 1.411], [3.731, 8.327, 0.988], [1.784, 5.356, 10.004], [1.931, 11.453, 6.518], [6.376, 9.289, 0.619], [1.091, 5.578, 1.405], [8.679, 9.765, 2.832], [6.459, 10.441, 4.578], [0.252, 1.033, 0.093], [7.366, 1.795, 8.071], [3.565, 10.301, 4.523], [10.642, 3.847, 2.55], [0.648, 10.74, 9.165]]}}, "structure_relaxed_by_dft": {"cubic_cell_side_angstrom": 11.456, "positions_angstrom": {"Ba": [[5.214, 10.65, 8.468], [5.432, 4.903, 1.393], [1.958, 2.031, 3.638], [3.926, 6.868, 4.486], [9.965, 3.627, 10.318], [3.378, 3.311, 7.069], [9.323, 10.679, 6.472], [5.072, 0.608, 1.45], [10.425, 7.066, 7.894], [8.903, 10.7, 10.494]], "Nb": [[7.216, 5.534, 5.259], [9.402, 3.508, 6.163], [8.953, 1.617, 2.388], [6.503, 1.713, 5.182], [3.102, 2.64, 10.955], [0.789, 8.582, 5.44], [8.043, 6.858, 10.841], [6.153, 4.503, 9.406]], "O": [[4.971, 3.36, 10.33], [1.199, 2.294, 0.054], [2.121, 4.469, 5.164], [8.418, 1.849, 6.796], [7.261, 8.939, 7.739], [2.335, 3.877, 9.541], [6.318, 10.207, 10.88], [3.388, 10.69, 6.095], [1.326, 8.059, 7.031], [10.766, 9.983, 8.494], [7.49, 3.12, 8.948], [5.877, 1.845, 7.177], [3.421, 11.388, 3.446], [10.81, 2.679, 5.581], [3.886, 8.188, 10.862], [5.006, 2.419, 4.565], [8.162, 2.021, 4.122], [10.123, 1.319, 0.465], [0.381, 6.945, 1.747], [2.773, 6.442, 9.189], [7.709, 4.974, 10.859], [7.745, 9.472, 4.21], [7.579, 1.47, 1.271], [3.586, 0.997, 10.486], [0.222, 5.585, 9.654], [5.092, 5.936, 10.415], [2.086, 5.513, 0.099], [2.539, 8.975, 4.317], [7.524, 0.445, 8.8], [6.343, 0.246, 3.65], [6.348, 6.844, 6.366], [1.075, 6.813, 4.558], [0.9, 11.261, 0.934], [6.637, 7.654, 0.361], [9.757, 8.511, 2.717], [7.639, 9.68, 1.591], [6.633, 11.189, 5.979], [5.363, 4.754, 7.844], [11.124, 4.7, 3.768], [0.066, 0.504, 9.969], [9.392, 6.813, 0.779], [5.073, 9.484, 4.532], [11.362, 4.463, 1.187], [2.031, 1.469, 6.137], [10.963, 2.25, 2.743], [1.96, 5.111, 2.711], [7.238, 6.429, 8.861], [11.058, 9.028, 0.54], [1.789, 11.126, 8.104], [9.885, 4.226, 7.743], [9.056, 5.45, 5.385], [2.275, 9.046, 1.217], [0.752, 10.602, 5.692], [7.078, 3.758, 5.716], [6.381, 5.773, 3.677], [1.385, 9.733, 10.253], [9.353, 11.166, 2.906], [9.027, 8.034, 9.925], [4.983, 7.78, 8.484], [3.687, 2.849, 1.241], [4.939, 9.334, 1.487], [9.035, 3.684, 2.142], [3.916, 6.976, 1.892], [10.433, 8.481, 5.629]], "Si": [[1.085, 9.733, 0.388], [1.152, 5.263, 4.183], [4.173, 7.065, 9.728], [6.527, 7.548, 7.864], [10.495, 7.79, 1.451], [3.71, 8.292, 1.036], [1.766, 5.374, 9.92], [1.93, 11.394, 6.497], [6.356, 9.236, 0.668], [1.119, 5.546, 1.388], [8.665, 9.711, 2.864], [6.427, 10.387, 4.583], [0.212, 1.023, 0.08], [7.3, 1.803, 8.013], [3.552, 10.222, 4.504], [10.601, 3.813, 2.501], [0.619, 10.641, 9.118]]}}, "run_times": ["melt and quench on the learned potential PET-MAD-S 1.6 (with VASP's single points, to correct its pressure), 6 runs (96 to 101 atoms): 7,395 to 8,312 s each on 4 vCPUs (AMD EPYC).", "r²SCAN+rVV10 relaxation in VASP, 6 runs (96 to 101 atoms): 372 to 4,023 s each on 16 vCPUs (AMD EPYC, Intel Xeon).", "r²SCAN response to a field in VASP, 4 runs (99 to 101 atoms): 1,097 to 2,994 s each on 16 vCPUs (AMD EPYC, Intel Xeon).", "r²SCAN response to a field in VASP (again, by damped steps, as the Born charges had missed their sum rule) (99 atoms): 2,328 s on 16 vCPUs (Intel Xeon).", "r²SCAN+rVV10 force constants in VASP, 4 runs (99 to 101 atoms): 609 to 949 s each on 16 vCPUs (AMD EPYC, Intel Xeon).", "r²SCAN+rVV10 elastic constants in VASP, 6 runs (96 to 101 atoms): 736 to 2,060 s each on 16 vCPUs (AMD EPYC, Intel Xeon).", "HSE06 levels in VASP, 4 runs (99 to 101 atoms): 222 to 356 s each on 16 vCPUs (AMD EPYC, Intel Xeon).", "r²SCAN optical spectrum in VASP, 4 runs (99 to 101 atoms): 771 to 1,338 s each on 16 vCPUs (AMD EPYC, Intel Xeon)."]}